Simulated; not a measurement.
{"material": "amorphous Ge₄₀Te₆₀", "family": "selector and phase-change alloys", "design": {"base": "Ge", "second": "Te", "second_percent": 60, "third": null, "third_percent": 0, "fourth": null, "fourth_percent": 0}, "nominal_atomic_percent": {"Ge": 40.0, "Te": 60.0}, "method": "One cell of this glass, which learned potentials quenched from the melt and DFT then relaxed. One cell's values scatter about the glass's. The melts were cooled under a load, which was chosen to bring six trial glasses near their measured densities. So fast a quench leaves more disorder than a real glass has, and the composition may really crystallise or unmix. VASP then calculated the cells in r²SCAN+rVV10 at one k-point, without spin. A learned potential proposes how the ions follow a strain or a field, and directions in which it slides are pinned. That can leave one cell's modulus a fifth too high. The moduli are Voigt's averages, an upper bound. Neighbours are counted within 0.4 Å of the sum of their covalent radii but not across four-membered rings, and their means are over the atoms. The mean bond length averages each kind of bond's median. The formation energy is from the elements' crystals and molecules, with no correction. The electrons' responses are plain r²SCAN's. The spectrum is of independent electrons on a finer mesh, with the empty bands raised by HSE06's shift. Tauc's line is fitted where α is 100,000 to 400,000 per cm. The index is at 1550 nm, from that spectrum alone. The index leaves out the defects' absorption, below the Tauc gap or under 0.25 eV in r²SCAN. A nearly gapless cell's index can be a fifth from the others'.", "check_against_measurements": {"summary": "Against measurements on chalcogenide films and glasses, this method's mean error, and its root-mean-square error in a change, were: density 3% low and 4% (32 cases, and 1 with no value); Young's modulus 14% low and 20% (32 cases); index 7% high and 11% (18 cases); dielectric constant κ 4% high and 24% (8 cases, and 2 with no value); Tauc gap 22% low and 29% (27 cases). Over amorphous materials of all sorts, they were 1% high and 2% for 50 bond lengths, and 1% high and 13% for 53 coordination numbers. Between like materials the Tauc gap did no better than predicting no change. There were too few cases to judge dielectric constant κ. No formation energy or thermal conductivity was compared.", "properties": {"density": {"bar": "met", "least_change_taken_as_resolved": "10%"}, "Young's modulus": {"bar": "missed, with an error in a change of 20%, against a bar of 13% and 44% for predicting no change", "least_change_taken_as_resolved": "22%"}, "refractive index": {"bar": "missed, with an error in a change of 11%, against a bar of 3.5% and 22% for predicting no change", "least_change_taken_as_resolved": "13%"}, "mean bond length": {"bar": "missed, with an error in a change of 2.7% among films, against a bar of 2% and 22% for predicting no change", "least_change_taken_as_resolved": "4%"}, "mean coordination number": {"bar": "missed, with an error in a change of 13% (15% among films), against a bar of 10% and 69% for predicting no change", "least_change_taken_as_resolved": "17%"}}, "failed": {"Tauc gap, between like materials": "an error in a change of 29%, against a bar of 9% and 24% for predicting no change"}}, "atoms_in_the_cell": {"Ge": 40, "Te": 60}, "density_g_per_cm3": 5.405, "youngs_modulus_gpa": 23.864, "mean_coordination": 2.78, "mean_bond_length_angstrom": 2.656, "formation_energy_ev_per_atom": 0.043, "bulk_modulus_gpa": 16.49, "shear_modulus_gpa": 9.479, "failures": [], "structure_from_the_learned_potential": {"cubic_cell_side_angstrom": 14.545, "positions_angstrom": {"Ge": [[1.045, 4.781, 3.701], [0.79, 12.279, 2.038], [3.778, 11.463, 8.847], [0.889, 4.576, 0.06], [7.409, 10.308, 13.756], [2.203, 1.124, 3.687], [0.991, 1.042, 14.17], [9.531, 9.479, 10.513], [2.094, 12.549, 5.334], [12.161, 7.357, 11.482], [4.498, 8.638, 1.158], [8.52, 12.023, 3.425], [8.598, 3.439, 2.791], [12.786, 12.593, 13.149], [5.16, 1.645, 0.959], [4.725, 12.534, 2.978], [2.875, 4.821, 7.593], [13.5, 10.298, 13.916], [0.156, 5.311, 10.376], [3.987, 1.332, 11.94], [13.679, 12.981, 10.789], [4.156, 0.951, 9.349], [3.191, 8.16, 8.987], [11.163, 3.694, 10.215], [0.309, 1.542, 10.494], [6.337, 5.806, 7.393], [2.105, 8.626, 0.509], [0.068, 8.043, 1.95], [12.677, 10.086, 8.871], [7.317, 1.646, 3.863], [7.577, 7.843, 13.71], [10.702, 0.984, 5.558], [5.5, 5.402, 3.429], [11.369, 12.531, 6.504], [7.697, 9.432, 5.612], [8.414, 7.558, 3.137], [7.375, 2.887, 9.366], [7.542, 1.496, 12.292], [13.972, 7.958, 13.01], [6.287, 8.721, 10.044]], "Te": [[8.126, 7.08, 11.279], [2.191, 3.523, 10.275], [6.133, 8.802, 3.542], [5.221, 6.83, 13.92], [8.212, 5.33, 4.595], [4.942, 2.752, 3.823], [8.175, 1.122, 6.239], [10.925, 13.289, 3.992], [0.115, 13.956, 4.419], [11.155, 11.875, 10.007], [11.792, 7.644, 8.923], [12.127, 0.25, 7.59], [7.093, 11.974, 5.806], [0.065, 10.357, 10.561], [9.495, 2.363, 13.77], [3.04, 14.13, 1.464], [13.219, 3.805, 8.637], [10.194, 13.053, 13.18], [13.199, 6.369, 0.491], [10.063, 9.072, 4.485], [5.387, 2.622, 7.64], [1.563, 11.015, 14.074], [13.447, 14.033, 0.658], [9.411, 11.277, 0.637], [9.178, 11.94, 7.811], [4.301, 6.391, 5.71], [4.159, 9.613, 7.045], [9.317, 4.324, 8.457], [7.285, 3.777, 0.587], [1.41, 12.409, 7.967], [6.183, 3.621, 11.576], [10.832, 9.139, 12.84], [1.006, 6.935, 8.222], [13.05, 10.152, 2.012], [11.393, 1.355, 11.546], [3.458, 3.127, 13.906], [1.9, 7.152, 12.82], [11.119, 3.093, 2.253], [9.462, 7.136, 0.83], [1.822, 14.131, 11.985], [2.55, 10.562, 3.738], [7.293, 14.172, 2.245], [1.821, 0.661, 8.073], [0.011, 2.937, 2.139], [11.828, 3.203, 4.899], [11.012, 5.212, 12.344], [3.456, 9.911, 10.958], [13.095, 10.572, 6.339], [1.333, 3.365, 5.851], [4.126, 14.151, 5.249], [8.491, 0.574, 10.034], [7.498, 11.172, 11.334], [13.71, 2.752, 12.894], [5.069, 11.017, 0.06], [4.803, 6.241, 9.68], [7.97, 8.012, 7.785], [5.847, 14.358, 13.258], [14.382, 7.01, 4.331], [5.57, 13.289, 9.062], [2.853, 5.564, 1.989]]}}, "structure_relaxed_by_dft": {"cubic_cell_side_angstrom": 14.804, "positions_angstrom": {"Ge": [[1.407, 4.956, 3.761], [0.928, 12.558, 2.101], [3.773, 11.65, 8.931], [0.878, 4.773, 14.751], [7.496, 10.618, 14.125], [2.383, 1.094, 3.783], [1.045, 1.254, 14.528], [9.473, 9.705, 10.72], [2.16, 12.868, 5.49], [12.263, 7.475, 11.701], [4.377, 8.91, 1.497], [8.488, 12.189, 3.348], [8.908, 3.344, 2.666], [12.966, 12.794, 13.508], [5.323, 1.711, 0.908], [4.827, 12.81, 3.124], [2.877, 4.997, 7.71], [13.765, 10.497, 14.24], [0.101, 5.413, 10.511], [3.94, 1.347, 12.179], [13.791, 13.211, 11.088], [4.261, 0.987, 9.583], [3.128, 8.281, 9.074], [11.313, 3.645, 10.494], [0.17, 1.752, 10.929], [6.417, 5.814, 7.516], [2.127, 8.782, 0.391], [0.138, 8.151, 1.876], [12.799, 10.318, 9.201], [7.506, 1.714, 3.874], [7.595, 8.152, 13.99], [10.805, 0.928, 5.504], [5.678, 5.474, 3.586], [11.356, 12.716, 6.69], [7.978, 9.456, 5.589], [8.903, 7.445, 3.064], [7.431, 3.01, 9.515], [7.527, 1.495, 12.379], [14.129, 8.137, 13.219], [6.31, 8.967, 9.922]], "Te": [[8.048, 7.415, 11.508], [2.142, 3.596, 10.372], [6.556, 8.566, 3.573], [5.352, 7.051, 14.61], [9.213, 5.231, 4.474], [5.108, 2.744, 3.855], [8.293, 1.097, 6.259], [10.942, 13.367, 4.129], [0.204, 14.259, 4.512], [11.287, 12.183, 10.232], [11.924, 7.857, 9.145], [12.144, 0.212, 7.646], [7.193, 11.941, 5.986], [14.762, 10.619, 10.851], [9.634, 2.371, 13.683], [3.131, 14.342, 1.541], [13.338, 3.869, 8.885], [10.402, 13.44, 13.895], [13.471, 6.464, 0.462], [10.33, 9.247, 4.406], [5.383, 2.731, 7.882], [1.547, 11.217, 14.354], [13.901, 14.297, 0.657], [9.672, 11.373, 0.749], [9.162, 12.111, 8.032], [4.425, 6.516, 5.859], [4.167, 9.727, 7.145], [9.535, 4.273, 8.632], [7.431, 3.832, 0.595], [1.445, 12.741, 8.112], [6.263, 3.722, 11.762], [10.965, 9.399, 12.941], [0.935, 7.044, 8.31], [13.355, 10.212, 2.064], [11.411, 1.281, 11.673], [3.562, 3.212, 14.09], [1.804, 7.35, 12.942], [11.105, 2.137, 1.888], [9.749, 7.483, 0.573], [1.766, 14.583, 12.301], [2.697, 10.856, 3.912], [7.31, 14.453, 2.267], [1.834, 0.848, 8.527], [0.192, 3.236, 2.21], [12.418, 2.578, 4.276], [11.072, 5.294, 12.539], [3.559, 10.01, 11.04], [13.174, 10.836, 6.654], [1.492, 3.489, 5.913], [4.217, 14.471, 5.442], [8.244, 0.578, 10.03], [7.586, 11.451, 11.696], [14.115, 3.069, 13.325], [5.213, 11.286, 0.34], [4.91, 6.492, 9.787], [8.176, 7.915, 7.669], [5.804, 14.632, 13.405], [0.156, 7.197, 4.297], [5.564, 13.517, 9.349], [3.378, 5.733, 2.168]]}}, "run_times": ["melt and quench on a learned NEP in LAMMPS, and an anneal on PET-MAD-S 1.6, 6 runs (100 atoms): 1,169 to 1,546 s each on 4 vCPUs (AMD EPYC).", "r²SCAN+rVV10 relaxation in VASP, 6 runs (100 atoms): 440 to 2,478 s each on 16 vCPUs (AMD EPYC, Intel Xeon).", "r²SCAN response to a field in VASP, with no result, 3 runs: 59 to 77 s each on 16 vCPUs (Intel Xeon).", "r²SCAN+rVV10 elastic constants in VASP, 6 runs (100 atoms): 859 to 1,202 s each on 16 vCPUs (Intel Xeon).", "HSE06 levels in VASP, 4 runs (100 atoms): 180 to 220 s each on 16 vCPUs (AMD EPYC, Intel Xeon).", "r²SCAN optical spectrum in VASP, 4 runs (100 atoms): 360 to 454 s each on 16 vCPUs (Intel Xeon).", "r²SCAN response to a field in VASP (100 atoms): 2,493 s on 16 vCPUs (Intel Xeon).", "r²SCAN+rVV10 force constants in VASP (100 atoms): 424 s on 16 vCPUs (Intel Xeon)."]}